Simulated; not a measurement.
{"formula": "Co2P2O7", "space_group": "P-1", "property": "band gap and magnetic moments under pressure", "method": {"name": "r²SCAN+U (U = 2.3 eV on Co), from cells of slightly less and more volume with the shape and atoms relaxed, at 0 K", "program": "dft", "known_error": "In our tests of r²SCAN on nine mostly stiff crystals without moments, the gap's dE/d ln V was on average 1.0 eV from the measured one and its dE/dP 7 meV per GPa, though a soft crystal's error per GPa can be many times that, and those tests say nothing of a magnet's slopes."}, "notes": ["The remaining notes are on the crystal's structure and ground state.", "The crystal's structure is within 0.1 Å of space group C2/m.", "In our tests on oxides, the gap in r²SCAN with a U missed measured ones by 0.5 eV on average, and was about as often too wide as too narrow.", "r²SCAN+U can choose the wrong magnetic order, or give one to a crystal that really has none."], "caution": "Some of these results are doubtful; see the notes after them.", "structure": {"cell": {"a": 4.496, "b": 5.278, "c": 5.306, "alpha": 103.89, "beta": 97.86, "gamma": 98.05}, "sites": [["Co", "2i", 0.4953, 0.3082, 0.6871], ["P", "2i", 0.0926, 0.7794, 0.7838], ["O", "1a", 0, 0, 0], ["O", "2i", 0.2126, 0.379, 0.376], ["O", "2i", 0.2757, 0.6173, 0.9258], ["O", "2i", 0.2803, 0.9233, 0.6241]], "relaxed_in": "r²SCAN+U (U = 2.3 eV on Co)", "starting_structure": "a calculated one from the Materials Project"}, "values": {"gap_slope_with_pressure_meV_per_GPa": -5.4, "gap_slope_with_log_volume_eV": 0.74, "least_direct_gap_slope_with_log_volume_eV": 0.51, "log_moment_slope_with_log_volume": 0.05, "hydrostatic_bulk_modulus_GPa": 138}, "ground_state": {"method": "r²SCAN+U", "program": "dft", "energy_above_hull_meV_per_atom": 8, "band_gap_eV": 3.71, "magnetic_order": "antiferromagnetic"}, "notes_on_the_results": {"notes": ["With 2% less and more volume (steps of 0.02 in ln V), and the shape and atoms relaxed, in the same magnetic order, the pressure changes by +2.89 and −2.61 GPa, which is a bulk modulus of 138 GPa. Each 1% of volume changes a by 0.32%, b by 0.34% and c by 0.42%, and the angles too.", "The r²SCAN+U gap changes by −18 meV when squeezed and by +11 meV when stretched, so dE/d ln V is 0.74 eV and dE/dP is −5.4 meV per GPa. The two sides differ, so that slope is rough.", "The least direct gap changes by −13 meV when squeezed and by +7 meV when stretched, so its dE/d ln V is 0.51 eV and its dE/dP is −3.7 meV per GPa. The two sides differ, so that slope is rough.", "The integral of the spin density's size, which is 0.53 μB per atom, changes by −0.11% when squeezed and by +0.10% when stretched, so d ln m/d ln V is 0.05.", "A slope of under 1 eV in the volume is within the method's error, so even its sign is unsure.", "The remaining notes are on the crystal's structure and ground state.", "The crystal lies 8 meV per atom above another structure of this formula, a measured one (COD 2006658) in space group P2_1/c."]}, "run_times": {"this_property": ["r²SCAN+U relaxation in a fixed cell, 11 runs (22 atoms, 168 k-points, spin-polarised): from 47 s (1 step) to 3.6 min (6 steps) on 16 vCPUs (Intel Xeon), summing to 22 min.", "r²SCAN+U single point with band energies, 3 runs (22 atoms, 168 k-points, spin-polarised): from 50 s (bands at 97 k-points) to 1.8 min (bands at 98 k-points) on 16 vCPUs (Intel Xeon), summing to 3.6 min.", "Together these used 6.9 vCPU-hours."]}}